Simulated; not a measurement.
{"formula": "BaCuSF", "space_group": "P4/nmm", "property": "point defect", "of": {"defect": "F on S's site"}, "method": {"name": "r²SCAN supercell at one k-point, searched from several starting structures in PBEsol, corrected for its size, and set against HSE06's band edges", "program": "VASP 6.6.1, with our DFT code for the band edges and the permittivity, and pydefect 0.10.1 for the correction", "known_error": "This sort of defect wasn't checked systematically, but donors' levels deeper than 0.1 eV were 0.4 eV from measured ones on average, and anion vacancies' 0.6 eV; formation energies were 0.5 eV off for Schottky and Frenkel pairs, nearly all in halides, and a like calculation of neutral oxygen vacancies was 0.8 eV off."}, "notes": ["Charges from +1 to −1 were calculated, in a supercell of 64 atoms whose images lie 11.6 Å apart. There, at one mean-value k-point, away from Γ, VASP relaxed twelve defect structures with PBEsol, and then, with r²SCAN, the best at each charge that the defect held. A relaxation stops, often at its first step in the second functional, once it is predicted to gain under 4 meV more in the first or 8 meV in the second, and that gain is counted. One that runs out of steps may have up to 50 meV left. The size correction (after Kumagai and Oba) uses a static permittivity of 12.2 to 14.0 by axis.", "F₂ is taken as no richer than at 1000 K and 1 bar, and all else is at 0 K.", "The remaining notes are on the crystal's structure and ground state.", "r²SCAN puts Cu's and Ag's filled d levels too high, so such a compound's gap is typically 0.6 to 1.1 eV too narrow, and can close."], "caution": "Some of these results are doubtful; see the notes after them.", "structure": {"origin_choice": 2, "cell": {"a": 4.092, "c": 9.071}, "sites": [["Ba", "2c", 0.25, 0.25, 0.3209], ["Cu", "2a", 0.75, 0.25, 0], ["S", "2c", 0.25, 0.25, 0.8568], ["F", "2b", 0.75, 0.25, 0.5]], "relaxed_in": "r²SCAN", "starting_structure": "a calculated one from the Materials Project"}, "values": {"host_band_gap_eV": 2.76, "stable_charges": [1, -1], "further_charges_may_be_stable": true, "transition_levels": [{"charges": "+1/-1", "above_valence_band_eV": 1.39, "below_conduction_band_eV": 1.37}], "formation_energy_with_fermi_level_at_valence_band_top_eV": {"+1": 0.57, "-1": 3.35}, "formation_energy_with_fermi_level_in_mid_gap_eV": 1.95, "growth_for_these_energies": {"favours_the_defect": "most", "chemical_potentials_from_elements_at_0_K_eV": {"F": -4.09, "S": -0.67}, "in_equilibrium_with": ["elemental Cu", "solid BaF₂ from the Materials Project"]}, "opposite_growth": {"chemical_potentials_from_elements_at_0_K_eV": {"F": -4.09, "S": -0.49}, "in_equilibrium_with": ["solid BaF₂ from the Materials Project", "solid BaS from the Materials Project", "solid BaCu₃S₃ from Alexandria"], "adds_to_formation_energy_eV": 0.18}}, "ground_state": {"method": "r²SCAN", "program": "our DFT code", "energy_above_hull_meV_per_atom": 0, "magnetic_order": "none"}, "notes_on_the_results": {"notes": ["Aligned by the mean electrostatic potential, HSE06's valence-band top lies 0.70 eV below r²SCAN's, and its conduction-band bottom 0.18 eV above r²SCAN's, whose gap is 1.87 eV with the supercell's settings. Unless it is said below, a deep level stays put while those edges move, so its depth changes by that edge's shift.", "The level (+1/−1) is where those two charges cross, but the charge 0 may be stable between them, since the search for a trapped hole found only one that has at most a quarter of its orbital on any one atom, and whose depth this method can't give. The charge of +1 may not be stable at all, since the state at a charge of 0 may lie lower.", "At a charge of +1, it has 4 Ba at 2.86 Å and 4 F at 3.05 Å, where S had 4 Cu at 2.42 Å and 4 Ba at 3.31 Å (of which 4 Cu are now 3.51 Å away), and lies 1.0 Å off the site. At a charge of −1, it has 4 F at 2.73 to 2.76 Å, 5 Ba at 2.76 to 3.22 Å and 2 Cu at 3.33 Å, where S had 4 Cu at 2.42 Å and 4 Ba at 3.31 Å (of which 2 Cu are now 3.57 Å away), and lies 1.6 Å off the site, and 2 Cu atoms have moved 0.8 Å towards the defect's site.", "These further numbers aren't settled. A state at a charge of 0 isn't counted, since a carrier might trap itself more deeply. If it is counted, then by r²SCAN's own states, at +1, 0 and −1, the metastable (0/−1) lies 1.03 eV above the valence-band top. At a charge of 0 the search for a trapped hole found one that is bound by 0.76 eV, but only 14% of it lies on its leading atom. The distortion that traps the hole costs 0.53 eV, so that its light would peak at 1.47 eV.", "Only the nearest neighbours are listed, so longer bonds may be left out. HSE06 often makes so wide a gap too narrow, by a few tenths of an eV or, in the widest, by over 2 eV, so levels may lie further from one edge or both than is given, and one just inside the true gap may be missed. The edges' error also passes into the formation energies of charged states, and of those with a shallow or localised carrier."]}, "run_times": {"this_property": ["Our DFT code, r²SCAN single point (8 atoms, 64 k-points): 16 s on 4 vCPUs (AMD EPYC 7R43).", "Our DFT code, HSE06 single point (8 atoms, 64 k-points): 10 s on 16 vCPUs (AMD EPYC).", "Our DFT code, r²SCAN single point with band energies (8 atoms, 128 k-points, bands at 4 k-points): 4 s on 4 vCPUs (AMD EPYC 9R45).", "Our DFT code, r²SCAN DFPT Γ-point phonons, permittivity and Born charges with their ground state (8 atoms, 100 k-points, further k-points of its own for the field's response): 63 s on 4 vCPUs (Intel Xeon 6975P-C).", "pydefect, finite-size charge corrections, 14 runs: 2 to 3 s each on 4 vCPUs (AMD EPYC), summing to 38 s.", "Its runs, timed or not, include those on the perfect crystal, and any on an element, but not those behind its hull of competing phases."]}}